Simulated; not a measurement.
{"film": "amorphous InGaZnO₄ (cooled at 270 K/ps)", "defect": "an oxygen vacancy", "method": "Plane-wave PAW DFT in VASP 6.6.1, with the potentials In_d, Ga_d_GW, Zn, O and H, at 450 eV, in a periodic amorphous cell of about 72 metal atoms, made self-consistent at the one k-point (¼, ¼, ¼). Each run begins with a rough one in PBEsol, which in a charged cell gives a BRMIX warning, as it starts from neutral atoms. Every run is a single point at a structure that r²SCAN relaxed in our DFT code, in a cell that a learned potential had quenched. A defect's structure is a minimum from a search about one site. It needn't be the lowest there, nor its charge the stable one. The cell has one defect for about 100 O, and a uniform background cancels any charge. Its O are matched to the perfect film's by the least movement, which also names any vacant site, and a distance from the defect is from the nearest of that site and its H. The O K edge is the absorption of X-rays by one O's 1s electron, in the dipole approximation, as the mean of three polarisations. The cell is made self-consistent, without spin, with a whole 1s electron or half of one taken from that O and from the cell, in the meta-GGA r²SCAN or LAK. With that density held, the empty levels are found at four special k-points. A line's energy is its level, plus the cost in total energy of the whole hole in the same functional, plus one constant for each method, which puts crystalline ZnO's highest peak at 537.6 eV, the median of seven published spectra, which span 1.1 eV. Lines are Gaussians, 1 eV wide at half height, and there are no vibrations or excitations of a second electron. Everything is for 528 to 548 eV. The edge is where the cross-section first reaches 0.25 Mb, the mean energy is weighted by it, and a peak is a maximum that stands out by 3% of the highest. An initial-state shift is the depth of r²SCAN's 1s level with no hole, less the mean in the perfect cell. For that, the levels of the half of the atoms that lie furthest from the defect are aligned with the perfect cell's. The O is the hydroxyl's, or at a vacancy the one within 4 Å whose level the vacancy changes most, up or down. It's compared with the O at the same site of the perfect film. A film's spectrum would be the mean over all its O. In, Ga and Zn count as bonded to O within 2.65, 2.35 and 2.5 Å, and to H within 2.45, 2.2 and 2.25, and H to O within 1.3.", "film's_making": "The film is modelled by 8 cubic, periodic and stoichiometric cells of 168 atoms, with no surface and no hydrogen of their own. A learned potential cooled each from a melt, at 270 K/ps from 1,900 to 700 K, at no pressure. r²SCAN relaxed the cells to zero pressure, though a cube keeps a shear stress of about 1 GPa, and aged them: it put a vacancy (neutral, and +2) or a proton at each O, or a hydride beside each metal atom, relaxed, undid that and relaxed again, and kept any form that was over 0.04 eV lower with no O–O or metal–metal bond. A wider search can still find lower ones. A sputtered or ALD film isn't made so, and its structure may differ.", "known_errors": "At three sites in r²SCAN with a whole hole, a 3×3×3 mesh in place of the four k-points changed the cross-section by 1% on average, and moved the edge and peaks by at most 0.1 eV, though a faint peak can come or go. No larger cell was tried, and no second code has repeated a spectrum.", "lab_check": "Six measured peaks of crystalline β-Ga₂O₃, In₂O₃ and Mg(OH)₂ were compared with our nearest ones. On the scale that we had fixed beforehand, from the highest peaks of ZnO and MgO, r²SCAN's with a whole hole were 1.0 eV off on average, or 30% of the peaks' spacing, which misses our bar of 15%. That matched different peaks of MgO, so after seeing the spectra we set the scale here on ZnO alone. On it the miss is 0.5 eV (15%) with a whole hole in either functional, which is no fresh test. Half a hole does as well on the oxides, but gives no separate first peak in the hydroxide. The heights weren't checked, and we found no measured spectrum of a film like these or of a defect.", "series": "O K edges: oxygen vacancies in amorphous InGaZnO₄ (cooled at 270 K/ps)", "cell": {"name": "cell 1, site 118", "atoms_with_no_defect": "In24 Ga24 Zn24 O96", "side_Å": 13.06, "film's_density_g/cm³": 5.75}, "charge": "0", "metals_about_the_vacant_site_in_the_perfect_film": "In2GaZn", "atoms_within_4_Å_of_the_defect_or_described_below,_by_their_numbers_in_this_cell,_xyz_in_Å": "the vacant site: 0.00 0.00 0.00; Ga 39: -0.89 0.42 -1.26; In 17: -0.54 0.95 1.56; Zn 55: 2.00 0.05 0.00; In 9: -0.26 -2.18 0.55; O 109: 1.79 0.16 -1.91; O 129: -1.30 -1.05 2.04; O 83: 1.89 -1.67 0.90; O 131: -2.69 0.61 -0.78; O 121: -0.91 2.74 0.37; O 85: -0.99 -0.88 -2.65; O 144: 0.65 -2.68 -1.36; O 110: 1.26 1.04 2.61; O 159: -0.85 1.69 -2.68; O 125: -2.12 -2.70 -0.39; O 134: 3.02 1.65 0.45; In 10: 1.09 -1.50 -3.10; Ga 37: 2.16 1.87 -2.51; Zn 71: 2.49 -2.85 -0.67; In 13: -3.02 2.44 0.21", "O": "atom 83", "is": "the most changed O within 4 Å", "neighbours_(and_how_many_O_each_metal_has)": "Zn at 1.91 Å (4 O), Zn at 1.95 Å (3 O), Zn at 2.05 Å (4 O), In at 2.23 Å (5 O)", "from_the_defect_Å": 2.68, "in_the_perfect_film": "Zn at 1.89 Å (4 O), Zn at 2.00 Å (4 O), Zn at 2.02 Å (4 O), In at 2.23 Å (6 O)", "moved_from_there_Å": 0.1, "initial-state_shift_in_r²SCAN_eV": 0.6, "of_which_the_change_from_the_perfect_film_eV": 0.34, "absorption_in_the_perfect_film": {"cross-section_in_Mb_at_every_0.5_eV_from_528_eV": {"r²SCAN, whole hole": "0.00 0.00 0.00 0.00 0.00 0.00 0.01 0.05 0.17 0.44 0.80 1.01 1.05 1.04 1.06 1.05 0.83 0.70 0.71 0.71 0.64 0.65 0.66 0.58 0.46 0.41 0.39 0.38 0.39 0.39 0.37 0.35 0.34 0.35 0.35 0.35 0.38 0.40 0.39 0.36 0.36", "r²SCAN, half a hole": "0.00 0.00 0.00 0.00 0.00 0.01 0.04 0.10 0.21 0.41 0.65 0.87 1.00 1.06 1.19 1.18 0.99 0.90 0.89 0.86 0.85 0.90 0.88 0.73 0.60 0.55 0.53 0.53 0.50 0.46 0.43 0.42 0.42 0.41 0.40 0.42 0.43 0.43 0.40 0.39 0.41", "LAK, whole hole": "0.00 0.00 0.00 0.00 0.00 0.00 0.02 0.08 0.24 0.56 0.89 1.00 1.03 1.03 1.03 0.97 0.75 0.63 0.66 0.67 0.62 0.64 0.63 0.54 0.43 0.38 0.37 0.37 0.38 0.37 0.36 0.35 0.34 0.35 0.36 0.36 0.40 0.40 0.36 0.34 0.34"}, "peaks_in_eV_(and_Mb)": {"r²SCAN, whole hole": "535.2 (1.08), 538.8 (0.67), 546.5 (0.40)", "r²SCAN, half a hole": "535.2 (1.22), 538.7 (0.90), 546.0 (0.43)", "LAK, whole hole": "534.3 (1.03), 537.3 (0.68), 546.2 (0.41)"}, "edge_eV": {"r²SCAN, whole hole": 532.19, "r²SCAN, half a hole": 532.12, "LAK, whole hole": 532.03}, "mean_energy_eV": {"r²SCAN, whole hole": 538.45, "r²SCAN, half a hole": 538.67, "LAK, whole hole": 538.36}}, "absorption_with_the_defect": {"cross-section_in_Mb_at_every_0.5_eV_from_528_eV": {"r²SCAN, whole hole": "0.00 0.00 0.00 0.00 0.00 0.00 0.01 0.05 0.20 0.56 0.91 0.97 1.00 1.08 1.10 1.10 0.91 0.68 0.63 0.65 0.62 0.56 0.52 0.47 0.42 0.40 0.42 0.41 0.39 0.38 0.36 0.34 0.33 0.34 0.35 0.36 0.39 0.42 0.42 0.39 0.35", "r²SCAN, half a hole": "0.00 0.00 0.00 0.00 0.00 0.01 0.04 0.12 0.30 0.60 0.76 0.83 0.95 1.08 1.25 1.35 1.11 0.89 0.82 0.83 0.82 0.77 0.70 0.61 0.53 0.53 0.52 0.51 0.49 0.44 0.41 0.40 0.40 0.40 0.40 0.43 0.46 0.45 0.43 0.40 0.40", "LAK, whole hole": "0.00 0.00 0.00 0.00 0.00 0.00 0.02 0.08 0.27 0.65 0.94 0.98 1.03 1.07 1.04 1.01 0.80 0.61 0.59 0.62 0.58 0.53 0.49 0.45 0.40 0.38 0.41 0.40 0.38 0.35 0.34 0.33 0.33 0.35 0.36 0.37 0.41 0.42 0.40 0.36 0.33"}, "peaks_in_eV_(and_Mb)": {"r²SCAN, whole hole": "535.3 (1.12), 546.6 (0.42)", "r²SCAN, half a hole": "535.4 (1.36), 546.1 (0.46)", "LAK, whole hole": "534.4 (1.08), 537.5 (0.62), 541.2 (0.41), 546.4 (0.42)"}, "edge_eV": {"r²SCAN, whole hole": 532.09, "r²SCAN, half a hole": 531.89, "LAK, whole hole": 531.96}, "mean_energy_eV": {"r²SCAN, whole hole": 538.39, "r²SCAN, half a hole": 538.52, "LAK, whole hole": 538.32}}, "change_from_the_perfect_film_eV": {"edge": {"r²SCAN, whole hole": -0.1, "r²SCAN, half a hole": -0.22, "LAK, whole hole": -0.07}, "mean energy": {"r²SCAN, whole hole": -0.05, "r²SCAN, half a hole": -0.15, "LAK, whole hole": -0.05}}, "run_times": ["r²SCAN ground state, with core levels and field gradients, in VASP, 2 runs (167 to 168 atoms): 543 to 793 s each on 16 vCPUs (AMD EPYC, Intel Xeon).", "r²SCAN single point with a core hole, and its absorption at that density, in VASP, 2 runs (167 to 168 atoms): 1,815 to 3,119 s each on 16 vCPUs (Intel Xeon).", "r²SCAN single point with half a core hole, and its absorption at that density, in VASP, 2 runs (167 to 168 atoms): 2,624 to 3,159 s each on 16 vCPUs (AMD EPYC).", "LAK single point with a core hole, and its absorption at that density, in VASP, 2 runs (167 to 168 atoms): 1,745 to 1,750 s each on 16 vCPUs (AMD EPYC, Intel Xeon).", "LAK ground state, with core levels and field gradients, in VASP, 2 runs (167 to 168 atoms): 821 to 1,327 s each on 16 vCPUs (AMD EPYC, Intel Xeon)."]}